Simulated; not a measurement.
{"formula": "Ti4C2S", "space_group": "Cmcm", "property": "relaxed structure and formation energy", "method": {"name": "r²SCAN", "program": "dft", "known_error": "On alloys and other crystals with few anions or none in our tests, it missed measured formation enthalpies by 0.05 eV per atom and volumes by 1.5% on average. Its competing phases and elements may have used any of our builds. Put on one zero, their energies agreed within 0.13 meV per atom in nine of ten, but about one magnetic run in fifty ended in another state."}, "notes": ["A learned potential took the relaxation's first steps, and DFT finished it. No distortion of lower symmetry was looked for, except any that an order of spins or orbitals brings, so the crystal may be unstable against one.", "The hull is built from a list of measured and predicted phases of these elements, in the same method. Most of those were relaxed by a learned potential and then loosely by DFT, which in a few left the potential's cell as it was.", "In our tests the cohesive energies of 22 transition metals missed by 0.4 eV per atom on average, and a compound carries its elements' errors in proportion.", "The states at the Fermi level are averaged over about 0.1 eV.", "A label such as Ti1 counts that element's sites, in the structure's order.", "Our list of phases has no other structure of this formula, so none was compared."], "structure": {"cell": {"a": 3.161, "b": 10.286, "c": 10.602}, "sites": [["Ti", "4a", 0, 0, 0], ["Ti", "4c", 0, 0.432, 0.25], ["Ti", "8f", 0, 0.2639, 0.6098], ["C", "8f", 0, 0.3643, 0.063], ["S", "4c", 0, 0.1079, 0.25]], "relaxed_in": "r²SCAN", "before_relaxation": {"source": "a calculated one from the Alexandria database", "space_group": "Cmcm", "cell": {"a": 3.167, "b": 10.265, "c": 10.677}, "sites": [["Ti", "4a", 0, 0, 0], ["Ti", "4c", 0, 0.4322, 0.25], ["Ti", "8f", 0, 0.2647, 0.6096], ["C", "8f", 0, 0.3646, 0.063], ["S", "4c", 0, 0.1089, 0.25]]}}, "values": {"formation_energy_eV_per_atom": -1.101, "energy_above_hull_meV_per_atom": 47, "cohesive_energy_eV_per_atom": 6.38, "band_gap_eV": 0.0, "states_at_fermi_level_per_eV_per_atom": 0.55, "unenhanced_sommerfeld_coefficient_mJ_per_K2_per_mol_of_atoms": 1.29, "density_g_per_cm3": 4.77, "volume_Å3_per_atom": 12.31, "magnetic_order": "none", "dimensions_of_bonding": 3, "is_polar": false, "nearest_neighbours_Å": {"Ti–C": 2.1, "Ti–S": 2.4}, "neighbours": {"Ti1": "4 C at 2.21 Å, 2 S at 2.87 Å and 12 Ti (2 at 2.95, 4 at 3.12 and 6 at 3.16 Å) [TiC₄S₂ octahedron]", "Ti2": "2 C at 2.10 Å (141° apart), 2 S at 2.40 Å and 12 Ti (4 at 2.96, 6 at 3.16 and 2 at 3.46 Å)", "Ti3": "3 C (1 at 2.10 and 2 at 2.12 Å), 2 S at 2.54 Å and 11 Ti at 2.83 to 3.46 Å", "C": "6 Ti (2 at 2.10, 2 at 2.12 and 2 at 2.21 Å)", "S": "8 Ti (2 at 2.40, 4 at 2.54 and 2 at 2.87 Å)"}, "lowest_mixture_of_other_formulas": [{"formula": "Ti3C2", "space_group": "Fddd", "share_of_atoms": 0.357, "formation_energy_eV_per_atom": -0.903, "structure_is_from": "Alexandria"}, {"formula": "Ti3CS", "space_group": "Cmcm", "share_of_atoms": 0.357, "formation_energy_eV_per_atom": -1.171, "structure_is_from": "Alexandria"}, {"formula": "Ti2CS", "space_group": "P6_3/mmc", "share_of_atoms": 0.286, "formation_energy_eV_per_atom": -1.427, "structure_is_from": "the Materials Project"}], "energy_above_that_mixture_meV_per_atom": 47}, "notes_on_the_results": {"notes": ["Through its 4 C and 2 S, Ti1 shares edges with 12 Ti, and corners with 10 Ti (Ti–C/S–Ti 135 to 176°). Through its 2 C and 2 S, Ti2 shares edges with 6 Ti, and corners with 12 Ti (Ti–C/S–Ti 82 to 170°). Through its 3 C and 2 S, Ti3 shares edges with 9 Ti, and corners with 11 Ti (Ti–C/S–Ti 89 to 176°).", "The formation energy is relative to ω-Ti (lower in r²SCAN than its usual form), graphite and orthorhombic S₈.", "No lower state came from starting with parallel or opposed spins."]}, "run_times": {"relaxation_and_ground_state": ["The learned potential PET-MAD, first guess at the structure, which DFT may not use (14 atoms): 10 s on 4 vCPUs (Intel Xeon).", "r²SCAN single point, 9 runs (14 atoms): from 10 s (192 k-points, light settings) to 31 s (192 k-points, spin-polarised, light settings) on 4 vCPUs (AMD EPYC), summing to 3.2 min.", "r²SCAN single point, 3 runs: from 10 s (14 atoms, 576 k-points) to 12 s (28 atoms, 96 k-points, spin-polarised, light settings) on 16 vCPUs (AMD EPYC), summing to 34 s.", "r²SCAN relaxation (14 atoms, 240 k-points, 6 steps): 13 s on 16 vCPUs (AMD EPYC).", "r²SCAN single point with band energies (14 atoms, 324 k-points, bands at 240 k-points): 16 s on 16 vCPUs (AMD EPYC).", "Together these used 30 vCPU-minutes."]}}